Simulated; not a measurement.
{"series": "The antiphase boundary on (1 1 0), with a shift of 1/2[1 -1 1] in B2 RuAl, by normal strain", "what_changes": "the normal strain", "about": "These values are gathered from the members' own records, and the series may have further members that aren't given here. A pair of members is compared in the methods that have both. The methods disagree on it if two put it in opposite orders, each by more than any stated margin, and it's otherwise too close to tell if one is within that margin. Signs are counted likewise. A percentage is null where the mean size is within the margin. Agreement between methods doesn't show that they're right.", "quantities": [{"quantity": "the fault's energy, in mJ/m²", "methods_and_checks": [{"for": ["−3% of normal strain", "+3% of normal strain"], "about": "r²SCAN relaxed a member in the DFT code, with plane waves and PAW, and any other functional is a single point on that structure, scaled to its own volume but for HSE06 and TASK. The strain lies along the normal, with the plane's lattice held, and the crystal free to shear. Every functional's energy is at r²SCAN's constant normal stress, and counts the work done against that, which is most of the strain's effect, so their agreement on it says little. This method missed its check against measurements. On 15 faults in eight ordered metals the median error was 41% (57 mJ/m²), 13 were too high, seven of them twofold or more, and only 52 of 75 pairs were in the right order. The effect of strain or of carriers hasn't been checked against measurements."}, {"for": ["none"], "about": "r²SCAN relaxed a member in the DFT code, with plane waves and PAW, and any other functional is a single point on that structure, scaled to its own volume but for HSE06 and TASK. This method missed its check against measurements. On 15 faults in eight ordered metals the median error was 41% (57 mJ/m²), 13 were too high, seven of them twofold or more, and only 52 of 75 pairs were in the right order."}], "members": [{"member": "−3% of normal strain", "r2SCAN": 821.0, "PBEsol": 789.0, "RPBE": 755.0, "LDA": 820.0}, {"member": "none", "r2SCAN": 610.0, "PBEsol": 592.0, "RPBE": 557.0, "LDA": 619.0}, {"member": "+3% of normal strain", "r2SCAN": 411.0, "PBEsol": 401.0, "RPBE": 361.0, "LDA": 425.0}], "agreement": {"margin": 2.0, "all methods": {"on_each_member's_sign": {"agree": 3, "disagree": 0}, "on_each_pair's_order": {"agree": 3, "disagree": 0}}, "PBEsol against r2SCAN": {"on_each_member's_sign": {"agree": 3, "disagree": 0}, "on_each_pair's_order": {"agree": 3, "disagree": 0}, "mean_difference": -20.0, "mean_absolute_difference_as_percent_of_the_mean_size": 3.3, "mean_absolute_difference_in_changes_between_members_as_percent_of_their_mean_size": 5.4}, "RPBE against r2SCAN": {"on_each_member's_sign": {"agree": 3, "disagree": 0}, "on_each_pair's_order": {"agree": 3, "disagree": 0}, "mean_difference": -56.3, "mean_absolute_difference_as_percent_of_the_mean_size": 9.2, "mean_absolute_difference_in_changes_between_members_as_percent_of_their_mean_size": 3.9}, "LDA against r2SCAN": {"on_each_member's_sign": {"agree": 3, "disagree": 0}, "on_each_pair's_order": {"agree": 3, "disagree": 0}, "mean_difference": 7.33, "mean_absolute_difference_as_percent_of_the_mean_size": 1.3, "mean_absolute_difference_in_changes_between_members_as_percent_of_their_mean_size": 3.7}}}]}